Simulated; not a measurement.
{"formula": "YAsS", "space_group": "Pnma", "property": "surface energy and work function", "of": {"face": "(0 0 1)", "termination": "YAsS, with YAsS at 0.15 Å beneath it as cut"}, "method": {"name": "r²SCAN on a slab", "program": "dft", "known_error": "In our r²SCAN tests, work functions were 0.2 eV too low on average and up to 0.7 (37 faces of 16 crystals), and five elements' mean surface energies within 21% of measurement; compounds' are untested."}, "notes": ["The surface stress is rough: in our test on one face of a metal, it went from 0.8 to 1.9 N/m with the mesh and the thickness.", "The slab is bare and stoichiometric. A learned potential (PET-OMat) chose its cut and starting positions, from which r²SCAN relaxed it. A reconstruction may have been missed, and no other thickness was tried."], "caution": "Some of these results are doubtful; see the notes after them.", "values": {"surface_energy_J_per_m2": 1.01, "work_function_eV": null, "tensile_surface_stress_averaged_over_directions_N_per_m": 0.4, "outer_atoms_move_out_from_slab_middle_A": {"S": 0.1, "Y": -0.41, "As": -0.06}}, "structure": {"cell": {"a": 17.017, "b": 3.816, "c": 3.847}, "sites": [["Y", "4c", 0.1457, 0.25, 0.2354], ["As", "4c", 0.0013, 0.25, 0.7179], ["S", "4c", 0.313, 0.25, 0.2379]], "relaxed_in": "r²SCAN", "starting_structure": "a calculated one from the Open Quantum Materials Database", "slab": {"atoms": 36, "thickness_A": 11.5, "surface_cell": {"a": 3.82, "b": 17.02, "gamma": 90.0}}}, "ground_state": {"method": "r²SCAN", "program": "dft", "energy_above_hull_meV_per_atom": 0, "magnetic_order": "none"}, "notes_on_the_results": {"notes": ["The crystal has next to no gap, but the slab has one of 0.55 eV, and its Fermi level is taken at the middle of that. So its levels are unreliable, and aren't given as values.", "The cut breaks 12.3 Y–S (2.79 to 2.81 Å), 6.2 As–As (2.54 to 2.89 Å) and 6.2 Y–As (3.08 to 3.16 Å) bonds per nm², for the two new faces together.", "The remaining notes are on the crystal's structure and ground state.", "The ground state's bands, in r²SCAN, touch or overlap only slightly, and that functional can close a real gap."]}, "run_times": {"this_property": ["The learned potential PET-OMat, first guess at the structure, which DFT may not use (12 atoms): 15 s on 4 vCPUs (AMD EPYC).", "The learned potential PET-OMat, screening and relaxations of candidate slabs, 3 runs (at most 128 atoms): from 59 s (1 face) to 3.2 min (12 faces) on 16 vCPUs, summing to 5.2 min.", "r²SCAN relaxation in a fixed cell, 3 runs (cell with vacuum, 6 steps): from 21 s (12 atoms, 100 k-points) to 55 s (36 atoms, 30 k-points) on 16 vCPUs (AMD EPYC), summing to 2.1 min.", "r²SCAN single point, 6 runs: from 20 s (12 atoms, 900 k-points) to 60 s (36 atoms, 60 k-points, cell with vacuum) on 16 vCPUs, summing to 3.6 min.", "r²SCAN single point with band energies, 3 runs (cell with vacuum): from 31 s (12 atoms, 225 k-points, bands at 39 k-points) to 74 s (36 atoms, 60 k-points, bands at 21 k-points) on 16 vCPUs (AMD EPYC), summing to 2.9 min.", "Together these used 3.7 vCPU-hours.", "These runs were for 3 cuts of its faces together."]}}